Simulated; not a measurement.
{"formula": "LaCeSe2F2", "space_group": "P4mm", "property": "refractive index and optical absorption", "method": {"name": "r²SCAN by independent particles, moved to HSE06's gap, without excitons, local fields, phonons or spin–orbit coupling", "program": "dft", "known_error": "We have no test on magnets, and in our tests on 54 other crystals with direct gaps over 1.2 eV, it missed the refractive index measured below the gap by 3% on average."}, "notes": ["Spin–orbit coupling, which is left out, splits a partly filled f shell, and may change the gap and this spectrum markedly.", "The onsets share the error of HSE06's gap. We have no test on such magnets, and in our tests on 44 magnetic insulators of 3d metals HSE06 missed the measured gap by 0.7 eV on average.", "The remaining notes are on the crystal's structure and ground state.", "r²SCAN leaves the 4f electron of trivalent Ce at the Fermi level, which can make an insulator a metal. A partly filled 4f shell has several states in r²SCAN, and a calculation can end in one that is up to 0.1 eV per atom above the lowest.", "Beside the open 4f shell of trivalent Ce, Eu or Yb, the gap in r²SCAN usually opens at the 4f levels, and was 4 to 8 times too narrow in our tests on five oxides.", "r²SCAN can choose the wrong magnetic order, or give one to a crystal that really has none."], "caution": "Some of these results are doubtful; see the notes after them.", "values": {"refractive_index_at_long_wavelengths": 2.34, "electronic_permittivity": 5.46, "refractive_index_at_589_nm": 2.48, "refractive_index_at_589_nm_by_polarisation": {"across c": 2.56, "along c": 2.31}, "birefringence_at_long_wavelengths": 0.172, "birefringence_at_589_nm": 0.273, "abbe_number": null, "onset_of_direct_absorption_at_1_per_μm_eV": 2.07, "onset_above_band_gap_eV": 0.19, "onset_of_direct_absorption_at_10_per_μm_eV": 3.79, "direct_absorption_at_589_nm_per_μm": 1.1, "efficiency_of_an_ideal_solar_cell_0.5_μm_thick_by_direct_absorption_percent": 15.5}, "structure": {"cell": {"a": 4.127, "c": 7.169}, "sites": [["La", "1a", 0, 0, 0], ["Ce", "1b", 0.5, 0.5, 0.4367], ["Se", "1a", 0, 0, 0.5643], ["Se", "1b", 0.5, 0.5, 0.8654], ["F", "2c", 0.5, 0, 0.2176]], "relaxed_in": "r²SCAN", "starting_structure": "a calculated one from the Open Quantum Materials Database"}, "ground_state": {"method": "r²SCAN", "program": "dft", "energy_above_hull_meV_per_atom": 4, "magnetic_order": "ferromagnetic", "kind_of_order_is_decided_in_this_method": false}, "notes_on_the_results": {"notes": ["Every transition is moved up by 1.27 eV, which makes the least direct gap 1.88 eV, as in HSE06. That is also its band gap.", "The transition across r²SCAN's least direct gap, at Γ, is weak: its Kane energy 2|p|²/m is 0.12 eV, as a mean over polarisations (0.18 across c and 0.00 along c). The first transition at that point whose mean Kane energy is 1 eV or more lies 1.93 eV higher.", "Some polarisation reaches 1 per μm at 1.90 eV, and at 3.35 eV all of them do, a spread of 1.45 eV. By axis, it is first reached at 1.95 eV across c and 3.35 eV along c. In between, the strongest absorption falls back to 0.94 per μm, at 2.95 eV.", "Up to 9 eV, the mean ε₂, smoothed by 0.1 eV, has peaks of 0.40 at 2.2 eV, 6.2 at 5.9 eV and 11 at 7.1 eV.", "Light of 589 nm lies above the direct gap, so the index there is the real part of a complex one, which we haven't tested and which can change fast with the wavelength. The mean index rises by 0.0011 from 656 to 486 nm, for an Abbe number of 1350.5, which doesn't count, since the crystal absorbs at or near those wavelengths.", "Sunlight (AM1.5G) offers 17.4 mA/cm² above the band gap of 1.88 eV, of which a film 500 nm thick on a mirror, with no reflection at its front, absorbs 10.7. With only the radiative loss of a perfect absorber with that gap, a film's efficiency would be 15.5%. That is as uncertain as the absorption near the edge.", "The shift exceeds the gap that it corrects, so the strength of the absorption near the edge is uncertain. Where that absorption is strong, the index is uncertain too, even at long wavelengths. In a magnet one shift for all transitions is crude, and those within an ion's own shell, which colour many such crystals, are missing. r²SCAN misplaces the f levels of La and Ce, so the transitions from or to them are unreliable.", "The order of its spins splits polarisations that the given structure makes alike, so the spread of the onsets is unsure, and the birefringence may owe something to that order.", "The remaining notes are on the crystal's structure and ground state.", "The magnetic order is undecided, since the lowest states are too close to rank with confidence."]}, "run_times": {"this_property": ["HSE06 single point with band energies (6 atoms, 75 k-points, bands at 5 k-points, spin-polarised): 2.1 min on 16 vCPUs (Intel Xeon).", "r²SCAN single point with independent-particle optics, 2 runs (6 atoms, 150 k-points, spin-polarised): 53 s (1 k-point for the optics, 34 empty bands) and 6.5 min (49 empty bands, k·p interpolation between the k-points) on 4 vCPUs (Intel Xeon).", "Together these used 64 vCPU-minutes."]}}